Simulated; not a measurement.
{"formula": "LiAg3O2", "space_group": "Ibam", "property": "relaxed structure and formation energy", "method": {"name": "r²SCAN", "program": "dft", "known_error": "On oxides and halides in our tests, it missed measured formation enthalpies by 0.07 eV per atom and volumes by 1% on average. Its competing phases and elements may have used any of our builds. Put on one zero, their energies agreed within 0.13 meV per atom in nine of ten, but about one magnetic run in fifty ended in another state."}, "notes": ["A learned potential took the relaxation's first steps, and DFT finished it. No distortion of lower symmetry was looked for, except any that an order of spins or orbitals brings, so the crystal may be unstable against one.", "The hull is built from a list of measured and predicted phases of these elements, in the same method. Most of those were relaxed by a learned potential and then loosely by DFT, which in a few left the potential's cell as it was.", "In our tests the cohesive energies of 22 transition metals missed by 0.4 eV per atom on average, and a compound carries its elements' errors in proportion.", "A label such as Ag1 counts that element's sites, in the structure's order.", "The formation energy is relative to bcc Li, fcc Ag and O₂ molecules.", "Our list of phases has no other structure of this formula, so none was compared.", "r²SCAN puts Cu's and Ag's filled d levels too high, so such a compound's gap is typically 0.8 to 1.5 eV too narrow, and can close."], "structure": {"cell": {"a": 5.963, "b": 9.948, "c": 5.657}, "sites": [["Li", "4a", 0, 0, 0.25], ["Ag", "4d", 0.5, 0, 0], ["Ag", "8e", 0.25, 0.25, 0.25], ["O", "8j", 0.1808, 0.0959, 0]], "relaxed_in": "r²SCAN", "before_relaxation": {"source": "a measured one from the Crystallography Open Database", "space_group": "Ibam", "cell": {"a": 5.974, "b": 9.945, "c": 5.694}, "sites": [["Li", "4a", 0, 0, 0.25], ["Ag", "4d", 0.5, 0, 0], ["Ag", "8e", 0.25, 0.25, 0.25], ["O", "8j", 0.1732, 0.0945, 0]]}}, "values": {"formation_energy_eV_per_atom": -0.665, "energy_above_hull_meV_per_atom": 0, "cohesive_energy_eV_per_atom": 3.31, "band_gap_eV": 1.02, "gap_is_direct": true, "least_direct_gap_eV": 1.02, "density_g_per_cm3": 7.18, "volume_Å3_per_atom": 13.98, "magnetic_order": "none", "dimensions_of_bonding": 3, "is_polar": false, "nearest_neighbours_Å": {"Li–O": 2.02, "Ag–O": 2.13}, "neighbours": {"Li": "4 O at 2.02 Å [LiO₄ tetrahedron, angles 91 to 124°]", "Ag1": "2 O at 2.13 Å (180° apart) and 2 Ag at 2.83 Å", "Ag2": "2 O at 2.13 Å (180° apart), 4 Ag (2 at 2.83 and 2 at 2.98 Å) and 2 Li at 2.90 Å", "O": "2 Li at 2.02 Å and 3 Ag at 2.13 Å [OLi₂Ag₃ square pyramid]"}, "shortest_distances_of_other_pairs_Å": {"Li–Li": 2.83}, "lowest_mixture_of_other_formulas": [{"formula": "Ag3O", "space_group": "P-31m", "share_of_atoms": 0.444, "formation_energy_eV_per_atom": -0.128, "structure_is_from": "the Materials Project"}, {"formula": "Li3AgO3", "space_group": "P4_2/mnm", "share_of_atoms": 0.389, "formation_energy_eV_per_atom": -1.434, "structure_is_by_analogy": true}, {"formula": "Ag2O", "space_group": "Pn-3m", "share_of_atoms": 0.167, "formation_energy_eV_per_atom": -0.148, "structure_is_from": "the Materials Project"}], "energy_above_that_mixture_meV_per_atom": -26}, "measured": ["Measured at an unlisted temperature: a = 5.974 Å, b = 9.945 Å and c = 5.694 Å (Zeitschrift für Naturforschung B 30, 854, 1975; COD 7209378). The relaxed volume is 0.8% smaller. In the measured cell, the relaxed fractional coordinates put every atom within 0.05 Å of its measured place.", "Measured: density 7.04 g/cm³.", "Measured: volume 14.10 Å³/atom (diffraction)."], "notes_on_the_results": {"notes": ["Through its 4 O, Li shares edges with 2 Li. That count leaves out Ag.", "The relaxed crystal is itself among the listed phases, one from the Materials Project, and the Materials Project or the COD lists a sample in its space group.", "No moments survive from a start with parallel spins.", "The band gap is direct, at Γ."]}, "run_times": {"relaxation_and_ground_state": ["r²SCAN single point, 2 runs (12 atoms): 15 s (72 k-points, spin-polarised) and 16 s (245 k-points) on 4 vCPUs (AMD EPYC).", "r²SCAN relaxation (12 atoms, 72 k-points, 5 steps): 15 s on 4 vCPUs (AMD EPYC).", "r²SCAN single point with band energies, 2 runs (12 atoms, 72 k-points): 7 s (bands at 4 k-points) and 14 s (bands at 76 k-points) on 4 vCPUs (AMD EPYC).", "Together these used 4.5 vCPU-minutes."]}}